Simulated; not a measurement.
{"formula": "Ti4WCo5", "space_group": "P4/mmm", "property": "optical response and colour of a metal", "method": {"name": "r²SCAN", "program": "dft", "known_error": "In our tests on 21 metals, its reflectance near 633 nm missed the measured one by 4 percentage points in the median, but by 19 to 28 in copper, TiN and AuAl₂, and in an earlier test by 38 in VN."}, "notes": ["The spectrum is that of independent particles, without local fields or spin–orbit coupling. The free electrons' damping isn't calculated, but taken as 0.1 eV. The transitions between bands are smeared by 0.1 eV, and their lifetimes, which would smooth peaks and dips, are left out.", "A reflectance is a flat surface's at normal incidence, and the colour is that of its mirror reflection in daylight. They and ε are means over polarisations. The film is free-standing and has that mean ε, and the sunlight is AM1.5G. The sphere is far smaller than the wavelength, and a value for a range is a mean over photon energy.", "These are the figures of the magnetic order that is given, and can change much with that order. The plasma energy and colour can be far off if the moments are false.", "The lowest plasmon is taken as the first energy at which ε₁ rises through zero with an ε₂ under 2, or under 5 if that zero is sharp. The strongest peak of energy loss can lie far higher. Over 8 eV ε₁ often grazes zero, so the plasmon can be many eV wide, and another zero could have counted. Its energy hasn't been tested against measurement.", "The remaining notes are on the crystal's structure and ground state.", "r²SCAN puts the magnetic metals Cr, Fe and Co too low in energy beside many of their compounds, so one that has been made can seem unstable, most of all where that element is among its competing phases.", "r²SCAN can give a metal moments that are too large, or that the real one lacks, and can choose the wrong order."], "structure": {"cell": {"a": 2.993, "c": 14.928}, "sites": [["Ti", "2g", 0, 0, 0.2008], ["Ti", "2g", 0, 0, 0.4001], ["W", "1a", 0, 0, 0], ["Co", "1d", 0.5, 0.5, 0.5], ["Co", "2h", 0.5, 0.5, 0.1002], ["Co", "2h", 0.5, 0.5, 0.299]], "relaxed_in": "r²SCAN", "starting_structure": "a calculated one from the Alexandria database"}, "values": {"unscreened_plasma_energy_of_free_electrons_eV": 3.67, "least_unscreened_plasma_energy_over_polarisations_eV": 2.77, "polarisation_of_plasmon_and_onset": "across c", "lowest_plasmon_eV": 16.38, "interband_onset_eV": null, "reflectance_percent": {"450 nm": 53, "550 nm": 49, "633 nm": 49, "650 nm": 49}, "permittivity_at_633_nm": {"ε1": 13, "ε2": 21}, "interband_ε2": {"0.5 eV": 58, "0.75 eV": 26, "1 eV": 18, "1.25 eV": 18, "1.5 eV": 15, "2 eV": 20, "3 eV": 28, "5 eV": 10}, "colour_CIELAB": {"L*": 76, "a*": 2, "b*": -4, "C*": 4}, "sunlight_absorbed_by_an_opaque_piece_percent": 48, "daylight_through_a_10_nm_film_percent": 20, "width_of_hyperbolic_range_eV": 0.0, "absorption_of_a_small_sphere_in_water_um2_per_um3": {"400 to 700 nm": 7.8, "700 to 1350 nm": 5.3}, "mean_interband_ε2_from_800_to_2500_nm": 24}, "ground_state": {"method": "r²SCAN", "program": "dft", "energy_above_hull_meV_per_atom": 37, "magnetic_order": "ferromagnetic"}, "notes_on_the_results": {"notes": ["The free electrons' plasma energy is 3.67 eV (4.0 across c and 2.8 along c). The plasmon is given for light polarised across c, where the crystal conducts best. That polarisation's ε₁ first rises through zero at 1.00 eV, but with an ε₂ of 18 that is too damped to count as a plasmon. The lowest zero that is sharp, or has little loss, is the plasmon at 16.38 eV.", "Up to 8 eV, the mean ε₂ of the transitions between bands has a local peak of 28 at 3.0 eV. For light polarised across c, the ε₂ of the transitions between bands is already over 1 at 0.3 eV, the lowest energy that is looked at, so no onset is given. A clear window, in which it stays under 1 just above the plasmon, is looked for only where the plasmon lies under 5 eV.", "Between 0.5 and 5 eV, a small sphere of it in water absorbs with its most prominent peak at 1.36 eV, where its cross-section for each volume is 5.9 μm² per μm³ and ε is 7.8 + 16i for the polarisation that absorbs most. By 5 eV that cross-section has risen further, to 50. The sphere's plasmon needs ε₁ near −3.5 and a small ε₂."]}, "run_times": {"this_property": ["r²SCAN single point with independent-particle optics (10 atoms, 676 k-points, 338-point k-mesh for the optics, 173 bands, k·p interpolation between the k-points, spin-polarised): 2.6 min on 4 vCPUs (AMD EPYC)."]}}